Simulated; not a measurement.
{"formula": "Pd2Ag5Au2", "space_group": "P-1", "property": "Bader charges", "method": {"name": "r²SCAN, with Bader's analysis of the density", "program": "our DFT code", "known_error": "In our tests on over 100 crystals, our DFT code's and VASP's mean charges of an element differed by 0.01 e in the median, and by about 0.3 e at most, in perchlorates, where our DFT code's match a calculation with all the electrons."}, "notes": ["Sites are numbered by element in the order of the structure's list, and are given only where an element's atoms differ by 0.05 e or more.", "A Bader charge is not an oxidation state: in a salt it's usually smaller, and in an alloy it also counts how the atoms share the space.", "Our own script averages the atoms' charges, and gives any maximum of the density on a bond between two like atoms of a non-metal or metalloid to those atoms.", "Electrons between the atoms, as in an electride, count as an atom's unless the density has a maximum there.", "The values leave out spin–orbit coupling."], "values": {"mean_charges_e": {"Pd": -0.09, "Ag": 0.13, "Au": -0.24}, "charges_of_unlike_sites_e": {"Ag1": 0.11, "Ag2": 0.17, "Ag3": 0.11}, "mean_basin_volumes_Å3": {"Pd": 16.5, "Ag": 16.0, "Au": 18.7}}, "structure": {"cell": {"a": 4.973, "b": 4.976, "c": 7.584, "alpha": 109.22, "beta": 89.81, "gamma": 120}, "sites": [["Pd", "2i", 0.2232, 0.7767, 0.6673], ["Ag", "1a", 0, 0, 0], ["Ag", "2i", 0.1096, 0.8872, 0.3342], ["Ag", "2i", 0.3359, 0.6696, 1], ["Au", "2i", 0.4402, 0.5556, 0.3335]], "relaxed_in": "r²SCAN", "starting_structure": "a calculated one from the Alexandria database"}, "ground_state": {"method": "r²SCAN", "program": "our DFT code", "energy_above_hull_meV_per_atom": 8, "magnetic_order": "none"}, "run_times": {"this_property": ["Our DFT code, r²SCAN single point with Bader charges (9 atoms, 600 k-points): 20 s on 16 vCPUs (AMD EPYC)."]}}